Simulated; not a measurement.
{"formula": "YVMnGe2", "space_group": "I-4m2", "property": "Bader charges", "method": {"name": "r²SCAN, with Bader's analysis of the density", "program": "our DFT code", "known_error": "In our tests on over 100 crystals, our DFT code's and VASP's mean charges of an element differed by 0.01 e in the median, and by about 0.3 e at most, in perchlorates, where our DFT code's match a calculation with all the electrons."}, "notes": ["A Bader charge is not an oxidation state: in a salt it's usually smaller, and in an alloy it also counts how the atoms share the space.", "Our own script averages the atoms' charges, and gives any maximum of the density on a bond between two like atoms of a non-metal or metalloid to those atoms.", "Electrons between the atoms, as in an electride, count as an atom's unless the density has a maximum there.", "The remaining notes are on the crystal's structure and ground state.", "r²SCAN can give a metal moments that are too large, or that the real one lacks, and can choose the wrong order."], "structure": {"cell": {"a": 4.025, "c": 11.103}, "sites": [["Y", "2a", 0, 0, 0], ["V", "2c", 0, 0.5, 0.25], ["Mn", "2d", 0, 0.5, 0.75], ["Ge", "4e", 0, 0, 0.3879]], "relaxed_in": "r²SCAN", "starting_structure": "a calculated one from the Alexandria database"}, "values": {"mean_charges_e": {"Y": 1.68, "V": 0.78, "Mn": 0.24, "Ge": -1.35}, "mean_basin_volumes_Å3": {"Y": 15.9, "V": 13.0, "Mn": 14.8, "Ge": 23.1}}, "ground_state": {"method": "r²SCAN", "program": "our DFT code", "energy_above_hull_meV_per_atom": 0, "magnetic_order": "ferrimagnetic"}, "run_times": {"this_property": ["Our DFT code, r²SCAN single point with Bader charges (5 atoms, 972 k-points, spin-polarised): 81 s on 4 vCPUs (AMD EPYC)."]}}